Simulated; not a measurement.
{"film": "amorphous In–Ga–Zn oxide (In:Ga:Zn = 4:1:1)", "defect": "one added H", "method": "Plane-wave PAW DFT in VASP 6.6.1, with the potentials In_d, Ga_d_GW, Zn, O and H, at 450 eV, in a periodic amorphous cell of about 72 metal atoms, made self-consistent at the one k-point (¼, ¼, ¼). Each run begins with a rough one in PBEsol, which in a charged cell gives a BRMIX warning, as it starts from neutral atoms. Every run is a single point at a structure that r²SCAN relaxed in our DFT code, in a cell that a learned potential had quenched. A defect's structure is a minimum from a search about one site. It needn't be the lowest there, nor its charge the stable one. The cell has one defect for about 100 O, and a uniform background cancels any charge. Its O are matched to the perfect film's by the least movement, which also names any vacant site, and a distance from the defect is from the nearest of that site and its H. r²SCAN and LAK are meta-GGAs, and HSE06 is a screened hybrid. A quadrupole coupling, as NMR sees it, is C_Q = eQV_zz/h, where V_zz is the largest principal value in size of the electric field gradient at the nucleus, with the atoms at rest and no spin. η is that tensor's asymmetry, from 0 to 1, and near 1 the sign of C_Q means little. Q is 2.85783 for ²H, −25.58 for ¹⁷O, 772 for ¹¹⁵In, 107 for ⁷¹Ga and 122 for ⁶⁷Zn, in mb (Pyykkö, Mol. Phys. 116, 1328, 2018), the last good to 8%. The cores are frozen, so their polarisation is left out. The atoms described are any H, any hydroxyl's O, the nearest metal to any H on metal and, where electrons are trapped, the nearby metal or pair of metals whose spheres gain most s electrons in r²SCAN. Beside an H, those must also match the metals that hold the electrons in our DFT code. If that leaves no O or no metal, the most changed one is added, which is that within 4 Å whose 1s level the defect moves most, up or down. In, Ga and Zn count as bonded to O within 2.65, 2.35 and 2.5 Å, and to H within 2.45, 2.2 and 2.25, and H to O within 1.3.", "film's_making": "The film is modelled by 7 cubic, periodic and stoichiometric cells of 174 atoms, with no surface and no hydrogen of their own. A learned potential cooled each from a melt, at 10 K/ps from 1,900 to 700 K, at no pressure. 1 more of this film's cells was dropped for beginning to crystallise. r²SCAN relaxed the cells to zero pressure, though a cube keeps a shear stress of about 1 GPa, and aged them: it put a vacancy (neutral, and +2) or a proton at each O, or a hydride beside each metal atom, relaxed, undid that and relaxed again, and kept any form that was over 0.04 eV lower with no O–O or metal–metal bond. A wider search can still find lower ones. A sputtered or ALD film isn't made so, and its structure may differ.", "known_errors": "Against PySCF's r²SCAN with all electrons in 11 small molecules, the gradients at In, Ga and Zn were on average 10 to 12% too small with the usual potentials, and 2 to 4% with semicore ones, which free the next s and p shells. With either they were about 4% too small at O, and 3% too large at H. In four cells of amorphous InGaZnO₄, semicore potentials raised In's by 10%, Ga's by 9% and Zn's by 4%. No value here is corrected for that. In five defects' cells with the usual potentials, a cutoff of 600 eV or four k-points moved an element's in r²SCAN by under 1% on average. No larger cell was tried, and no second code has repeated a film.", "lab_check": "Against seven measured couplings of Zn, Ga and O in crystalline oxides and hydroxides, r²SCAN's median miss was 20%, which misses our bar of 15%, LAK's 20% and HSE06's 18%. r²SCAN's were 20 to 26% too small at three Ga, 43% at the one Zn, and up to 17% too large at three O. With semicore potentials, which we tried afterwards, its median miss was 18%. We found none at In or H, or in a film.", "series": "Quadrupole couplings: added H atoms in amorphous In–Ga–Zn oxide (In:Ga:Zn = 4:1:1)", "cell": {"name": "cell 6, site 170", "atoms_with_no_defect": "In48 Ga12 Zn12 O102", "side_Å": 13.17, "film's_density_g/cm³": 6.37}, "charge": "−1", "hydrogen_is": "H on metal", "atoms_within_4_Å_of_the_defect_or_described_below,_by_their_numbers_in_this_cell,_xyz_in_Å": "H 174: 0.00 0.00 0.00; Zn 71: 1.11 -0.04 1.20; In 28: -0.29 -1.71 -0.69; O 111: -2.43 0.06 0.21; O 122: 1.67 -1.88 0.31; O 149: -0.91 -0.49 -2.41; O 106: 1.66 1.95 0.84; O 134: -0.32 0.86 2.62; Ga 53: -1.96 1.17 1.61; O 165: -1.38 2.49 0.30; O 84: 2.12 0.30 -1.93; In 39: -2.08 1.54 -1.41; Ga 57: 0.51 0.59 -2.87; O 112: -0.16 2.21 -2.49; O 170: -1.09 -2.34 2.11; O 127: -1.99 -2.76 -0.55; O 146: 1.06 -2.40 -2.35; O 157: 2.50 -0.29 2.58; In 5: 2.97 -1.65 -1.45; In 22: 2.73 2.19 -1.22; In 45: -3.05 -1.84 1.08; In 15: 0.33 3.67 0.59; In 40: -0.69 -0.92 3.62", "about_this_form": ["This form came from a search for H on metal, which usually isn't the lowest at this charge: in r²SCAN a hydroxyl beside a metal–metal bond is often lower.", "The film doesn't go back once this defect is undone, so its changes include a lasting rearrangement."], "nuclei": [{"nucleus": "²H of atom 174", "is": "an H on metal", "neighbours_(and_how_many_O_each_metal_has)": "Zn at 1.64 Å (4 O), In at 1.86 Å (4 O); nearest O at 2.44 and 2.53 Å", "C_Q_MHz": {"r²SCAN": 0.051, "LAK": 0.053, "HSE06": 0.053}, "η": {"r²SCAN": 0.77, "LAK": 0.76, "HSE06": 0.76}}, {"nucleus": "¹⁷O of atom 111", "is": "the most changed O within 4 Å", "neighbours_(and_how_many_O_each_metal_has)": "Ga at 1.85 Å (5 O), In at 2.17 Å (6 O), In at 2.23 Å (7 O), Zn at 2.46 Å (5 O)", "from_the_defect_Å": 2.44, "in_the_perfect_film": "Ga at 1.89 Å (5 O), In at 2.27 Å (5 O), In at 2.28 Å (6 O), In at 2.34 Å (7 O)", "moved_from_there_Å": 0.63, "in_the_perfect_film_in_r²SCAN": {"C_Q_MHz": -2.33, "η": 0.68}, "C_Q_MHz": {"r²SCAN": 3.61, "LAK": 3.4, "HSE06": 3.85}, "η": {"r²SCAN": 0.12, "LAK": 0.16, "HSE06": 0.1}}, {"nucleus": "⁶⁷Zn of atom 71", "is": "the nearest metal to an H on metal", "neighbours": "O at 1.97, 2.09, 2.12 and 2.21 Å; H at 1.64 Å; nearest metal In at 2.79 Å", "from_the_defect_Å": 1.64, "in_the_perfect_film": "O at 1.86, 2.01, 2.04 and 2.04 Å; nearest metal In at 2.73 Å", "moved_from_there_Å": 0.17, "in_the_perfect_film_in_r²SCAN": {"C_Q_MHz": -26.0, "η": 0.38}, "C_Q_MHz": {"r²SCAN": 29.2, "LAK": 30.1, "HSE06": 29.9}, "η": {"r²SCAN": 0.83, "LAK": 0.84, "HSE06": 0.86}}], "other_atoms_within_4_Å": {"columns": "the atom (and its neighbours), its distance from the defect in Å, C_Q in MHz in the perfect film in r²SCAN, the same here in r²SCAN, LAK and HSE06, and η here in r²SCAN", "rows": ["In 28 (4 O and 1 H, was 5 O) 1.86 -355 -300 -298 -321 0.12", "O 122 (In2GaZn, was In2Zn) 2.53 4.56 -1.86 -1.77 -1.97 0.34", "O 149 (In2Ga2) 2.62 3.60 -3.72 -3.63 -3.78 0.91", "O 106 (In3Zn) 2.69 3.47 3.70 3.57 3.80 0.79", "O 134 (InGaZn2) 2.78 1.54 2.52 2.42 2.63 0.45", "Ga 53 (5 O) 2.79 -17.7 -16.0 -16.2 -16.5 0.14", "O 165 (In2Ga) 2.86 3.17 3.49 3.16 3.72 0.26", "O 84 (In3Ga) 2.88 3.35 3.59 3.37 3.70 0.47", "In 39 (7 O) 2.95 -233 236 236 249 0.86", "Ga 57 (4 O) 2.97 -16.4 15.8 15.7 16.4 0.96", "O 112 (In2Ga) 3.33 2.08 2.31 2.15 2.43 0.74", "O 170 (In3) 3.33 4.08 3.51 3.23 3.74 0.53", "O 127 (In3) 3.45 5.65 5.85 5.36 6.19 0.44", "O 146 (In3Zn) 3.53 -2.51 -2.17 -2.10 -2.16 0.28", "O 157 (In2Zn) 3.60 -5.67 5.65 5.25 5.90 0.80", "In 5 (6 O) 3.70 73 -108 -106 -114 0.93", "In 22 (5 O) 3.71 -249 -260 -259 -273 0.83", "In 45 (6 O) 3.72 145 114 111 121 0.33", "In 15 (6 O) 3.73 112 -111 -109 -118 0.91", "In 40 (6 O) 3.79 -210 -223 -222 -234 0.84"]}, "run_times": ["r²SCAN ground state, with core levels and field gradients, in VASP, 2 runs (174 to 175 atoms): 704 to 996 s each on 16 vCPUs (AMD EPYC).", "LAK ground state, with core levels and field gradients, in VASP (175 atoms): 636 s on 16 vCPUs (AMD EPYC).", "HSE06 ground state, with core levels and field gradients, in VASP (175 atoms): 3,221 s on 16 vCPUs (AMD EPYC)."]}